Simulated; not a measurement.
{"formula": "ZnMo2O7", "space_group": "P2_1", "property": "point defect", "of": {"defect": "Nb on Mo's site", "site": ["Mo", "2a", 0.3853, 0.6155, 0.3385]}, "method": {"name": "HSE06 supercell at one k-point, with the atoms held where r²SCAN left them after a search in PBEsol, and corrected for its size", "program": "VASP 6.6.1, with our DFT code for the band gap and the permittivities, and pydefect 0.10.1 for the correction"}, "notes": ["VASP then ran HSE06 on four of the defect's structures and on the perfect cell, with the atoms held. Those are the states that were stable in r²SCAN or might become so, with any other spin that lay lowest in PBEsol but that neither of the two could hold, and the hybrid hasn't tested any other charge. The valence-band top is the perfect cell's highest level, moved by r²SCAN's step from its k-point to the true top, and the gap of 4.9 eV is HSE06's by our DFT code.", "This Nb has no valence electron left to give once the defect's charge is −1, so at +1 the further holes are on the host's atoms. Only the nearest neighbours are listed, so longer bonds may be left out.", "In such a compound of Mo, HSE06's gap may be too wide as well as too narrow, and the levels' depths err with it.", "The remaining notes are on the crystal's structure and ground state.", "In a wide-gap oxide of Ti, V, Nb, Ta, Mo or W, the gap in r²SCAN is typically 0 to 15% below the measured edge of absorption, by our tests."], "caution": "Some of these results are doubtful; see the notes after them.", "values": {"host_band_gap_eV": 4.85, "stable_charges": [1, -1], "further_charges_may_be_stable": true, "transition_levels": [{"charges": "+1/-1", "above_valence_band_eV": 1.85, "below_conduction_band_eV": 3.0}]}, "structure": {"cell": {"a": 5.303, "b": 8.843, "c": 7.757, "beta": 84.76}, "sites": [["Zn", "2a", 0.148, 0, 0.3988], ["Mo", "2a", 0.3249, 0.4749, 0.8893], ["Mo", "2a", 0.3853, 0.6155, 0.3385], ["O", "2a", 0.0248, 0.5058, 0.8195], ["O", "2a", 0.1965, 0.4894, 0.4658], ["O", "2a", 0.2543, 0.7882, 0.409], ["O", "2a", 0.3099, 0.0889, 0.5983], ["O", "2a", 0.4023, 0.2853, 0.8654], ["O", "2a", 0.3266, 0.5333, 0.1191], ["O", "2a", 0.4558, 0.0772, 0.244]], "relaxed_in": "r²SCAN", "starting_structure": "a calculated one from the Alexandria database"}, "ground_state": {"method": "r²SCAN", "program": "our DFT code", "energy_above_hull_meV_per_atom": 52, "magnetic_order": "none"}, "notes_on_the_results": {"notes": ["Charges from +3 to −1 were calculated, in a supercell of 60 atoms whose images lie 9.8 Å apart. There, at one mean-value k-point, away from Γ, VASP relaxed 23 defect structures with PBEsol, and then, with r²SCAN, the best at each charge that the defect held. A relaxation stops, often at its first step in the second functional, once it is predicted to gain under 4 meV more in the first or 8 meV in the second, and that gain is counted. One that runs out of steps may have up to 50 meV left. The size correction (after Kumagai and Oba) uses a static permittivity of 6.3 to 8.3 by axis. Of two sites it is on the one that is lowest at a charge of −1, by 0.03 eV in PBEsol. Its other charges were started only there, and on another site its levels may differ.", "A charge of +2 isn't counted, since in r²SCAN the last carrier at +2 lies on the host, and is repelled by the defect.", "As the Fermi level rises through the gap, the defect's charge seems to go from +2 to +1, then −1. (+2/+1) isn't settled, and came out 0.67 eV above the valence-band top and 4.18 eV below the conduction-band bottom. (+1/−1) lies 1.85 eV above the valence-band top and 3.00 eV below the conduction-band bottom. It takes more than one electron at once (negative U), and there the charge 0 lies 0.15 eV higher.", "Counting from the valence-band top, the study from r²SCAN's energies, in the same gap, has (+2/+1) at 0.66 eV; (+1/−1) at 1.77 eV. Not all of that study's levels are settled.", "At a charge of −1, it has 4 O at 1.82 to 2.03 Å, where Mo had 4 O at 1.74 to 1.90 Å. At a charge of +1, it has 5 O at 1.78 to 2.02 Å, where Mo had 4 O at 1.74 to 1.90 Å, and lies 0.5 Å off the site, and one O atom has moved 1.3 Å off its site, and two O have formed a bond of 1.52 Å. At a charge of +2, with one unpaired electron and 92% of the atoms' spin on two O, it has 5 O at 1.76 to 2.14 Å, where Mo had 4 O at 1.74 to 1.90 Å, and lies 0.6 Å off the site, and one O atom has moved 1.5 Å off its site, and two O have formed a bond of 1.35 Å.", "At a charge of +1, HSE06 leaves a force of 1.2 eV/Å, net of any in the perfect cell, on an atom, so that state might gain up to some tenths of an eV by relaxing.", "At a charge of +1 at least one starting structure didn't settle, or rearranged the whole cell, and is left out. Where Nb has a partly filled d or f shell, its levels are less sure, since its structures and spins come from semilocal functionals, and a hybrid too can misplace such a shell.", "The remaining notes are on the crystal's structure and ground state.", "The crystal's relaxation moved far from the starting structure."], "on_the_method": {"known_error": "Only two deep acceptors' levels were checked, which were 0.06 and 0.13 eV deeper than measured."}}, "run_times": {"this_property": ["Our DFT code, r²SCAN single point (20 atoms, 36 k-points): 18 s on 4 vCPUs (AMD EPYC).", "Our DFT code, HSE06 single point with band energies (20 atoms, 20 k-points, bands at 4 k-points): 2.8 min on 16 vCPUs (Intel Xeon).", "Our DFT code, r²SCAN single point with band energies (20 atoms, 60 k-points, bands at 4 k-points): 26 s on 4 vCPUs (AMD EPYC).", "Our DFT code, r²SCAN DFPT Γ-point phonons, permittivity and Born charges with their ground state (20 atoms, 36 k-points, further k-points of its own for the field's response): 78 s on 16 vCPUs (AMD EPYC).", "pydefect, finite-size charge corrections, 27 runs: 2 to 3 s each on 4 vCPUs, summing to 62 s.", "Its runs, timed or not, include those on the perfect crystal, and the semilocal search for the defect's structures."]}}